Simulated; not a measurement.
{"formula": "Ba2SrSc2O6", "space_group": "I4/mmm", "property": "Raman spectrum", "method": {"name": "harmonic modes at Γ, from force constants, Born charges and Raman tensors by perturbation theory in r²SCAN, with Placzek's formula for a powder's areas at 532 nm and 300 K, off resonance", "program": "The DFT code, with our own scripts for the modes, their symmetries and their areas", "known_error": "In our tests on 40 insulators, half of 110 measured Raman lines were met within 1.4%, and nine in ten within 7%; the line of largest area was the one that is measured strongest in 8 of 10 crystals (whose spectra we took from memory), and no efficiency was set against a measured one."}, "notes": ["Strongest means of largest area. Widths aren't calculated, and a narrow line may stand taller.", "Only a few kinds of bond are examined in naming a mode's motion, so it may also stretch others.", "The remaining notes are on the crystal's structure and ground state.", "The gap in r²SCAN is typically 20 to 30% too narrow, by our tests."], "caution": "Some of these results are doubtful; see the notes after them.", "structure": {"cell": {"a": 4.109, "c": 20.813}, "sites": [["Ba", "4e", 0, 0, 0.1801], ["Sr", "2a", 0, 0, 0], ["Sc", "4e", 0, 0, 0.4031], ["O", "4e", 0, 0, 0.3082], ["O", "8g", 0, 0.5, 0.079]], "relaxed_in": "r²SCAN", "starting_structure": "a calculated one from the Open Quantum Materials Database"}, "values": {"lines_allowed_by_symmetry": 10, "strongest_line_cm-1": 619, "strongest_line_percent_of_area": 21, "strongest_line_efficiency_1e-9_per_cm_per_sr": 66, "total_efficiency_1e-9_per_cm_per_sr": 320, "lines": [{"frequency_cm-1": 69, "symmetry": "Eg", "area_percent_of_strongest": 45, "kinetic_energy_and_motion": "Ba 80%"}, {"frequency_cm-1": 132, "symmetry": "A1g", "area_percent_of_strongest": 52, "kinetic_energy_and_motion": "Ba 94%"}, {"frequency_cm-1": 142, "symmetry": "Eg", "area_percent_of_strongest": "<1", "kinetic_energy_and_motion": "O 54%, Sc 28%, Ba 18%"}, {"frequency_cm-1": 200, "symmetry": "A1g", "area_percent_of_strongest": 46, "kinetic_energy_and_motion": "Sc 63%, O 32%"}, {"frequency_cm-1": 229, "symmetry": "Eg", "area_percent_of_strongest": 25, "kinetic_energy_and_motion": "O 88%"}, {"frequency_cm-1": 264, "symmetry": "B1g", "area_percent_of_strongest": "<1", "kinetic_energy_and_motion": "O 100%"}, {"frequency_cm-1": 309, "symmetry": "Eg", "area_percent_of_strongest": 98, "kinetic_energy_and_motion": "O 56%, Sc 43%"}, {"frequency_cm-1": 427, "symmetry": "A1g", "area_percent_of_strongest": 48, "kinetic_energy_and_motion": "O 92%"}, {"frequency_cm-1": 478, "symmetry": "Eg", "area_percent_of_strongest": 73, "kinetic_energy_and_motion": "O 93%; stretches Sc–O"}, {"frequency_cm-1": 619, "symmetry": "A1g", "area_percent_of_strongest": 100, "kinetic_energy_and_motion": "O 72%, Sc 28%; stretches Sc–O"}], "optical_modes_by_where_symmetry_allows_them": {"Raman": "4A1g + B1g + 5Eg", "infrared": "4A2u + 5Eu", "neither Raman nor infrared": "B2u"}, "mean_electronic_permittivity": 3.95}, "ground_state": {"method": "r²SCAN", "program": "dft", "energy_above_hull_meV_per_atom": 0, "magnetic_order": "none"}, "notes_on_the_results": {"notes": ["The line at 309 cm⁻¹ is 98% as strong as the strongest, so a small error could make them change places.", "In the vibration at 619 cm⁻¹, with the largest move of an atom taken as 0.1 Å, the first-order changes of length include −0.01 to +0.14 Å for Sc–O (1.97 to 2.09 Å long, and changing most at 1.97) and −0.10 to +0.01 Å for Ba–O (2.67 to 2.94 Å long, and changing most at 2.67).", "For the three strongest lines, the sites with at least 15% of the kinetic energy are: O1 (65%) and Sc (28%) in the A1g line at 619 cm⁻¹; O2 (54%) and Sc (43%) in the Eg line at 309 cm⁻¹; O2 (93%) in the Eg line at 478 cm⁻¹. An element's sites are numbered in the structure's order.", "With a least direct gap of only 3.03 eV in r²SCAN, the Raman strengths are rough, and in our test a gap of 1.2 eV gave ZnO the wrong strongest line. They grow fast as a gap narrows, so any error in the gap shows in them, and a laser of 2.33 eV that is near the real gap, or above it, gives other strengths, by resonance.", "A separate calculation of its harmonic spectrum, by frozen waves, found no imaginary mode at its own wavevectors."]}, "run_times": {"this_property": ["r²SCAN DFPT Γ-point phonons, permittivity and Born charges with their ground state (11 atoms, 64 k-points, further k-points of its own for the field's response): 19 s on 16 vCPUs (AMD EPYC).", "r²SCAN DFPT Raman tensors and χ⁽²⁾ with their ground state (11 atoms, 4×4×4 k-mesh, 6×6×6 k-mesh for the density and further k-points of its own for the field's response): 52 s on 16 vCPUs (Intel Xeon).", "Together these used 19 vCPU-minutes."]}}